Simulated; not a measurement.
{"formula": "Ta2Mn3Ni", "space_group": "R-3m", "property": "magnetic ground state among collinear orders", "method": {"name": "r²SCAN", "program": "dft", "known_error": "On metals of V to Ni other than oxides and halides in our tests, it told rightly whether a magnet has a net moment or is an antiferromagnet in 82 of 96, made strong magnets' net moments 14% too large on average, and gave moments to 13 of 22 that have no magnetic order. Its competing phases and elements may have used any of our builds. Put on one zero, their energies agreed within 0.13 meV per atom in nine of ten, but about one magnetic run in fifty ended in another state."}, "notes": ["The moments are spins alone, and a site's is that within a sphere whose radius is about 0.4 of its atom's shortest bond.", "The values with spin–orbit coupling rest on a further run, with no atom moved and the spins started along c. All the others leave it out.", "Plain r²SCAN's moments in the antiferromagnetic metals that we tested were about right where the measured ones are large, but 1 to 2 μB too high where those are about 2 μB or less. Plain r²SCAN also gives moments, small or large, to many metals that have no magnetic order."], "caution": "Some of these results are doubtful; see the notes after them.", "values": {"magnetic_order": "antiferromagnetic", "kind_of_order_is_decided_in_this_method": true, "net_moment_μB_per_formula_unit": 0.0, "site_moments_μB": {"Ta": [0.06, -0.06], "Mn": [2.93, -2.93, 2.79, -2.79]}, "with_spin_orbit": {"sizes_of_spin_moments_μB": {"Mn": {"from": 2.79, "to": 2.93}}}, "without_it_on_the_same_k_points": {"sizes_of_spin_moments_μB": {"Mn": {"from": 2.79, "to": 2.93}}}, "list_of_orders": [{"order": "the ground state's order (spins opposed in 2/3 of the Mn–Mn pairs at 2.49 Å, 1/3 at 4.16 Å and 2/3 at 4.31 Å)", "energy_meV_per_magnetic_atom": -30}, {"order": "parallel spins on Mn with Ta opposed", "energy_meV_per_magnetic_atom": 0}, {"order": "spins opposed in 2/3 of the Mn–Mn pairs at 2.49 Å, 1/3 at 4.16 Å and 1/3 at 4.31 Å", "energy_meV_per_magnetic_atom": 4.6}, {"order": "spins opposed in 2/3 of the Mn–Mn pairs at 2.49 Å, 2/3 at 4.16 Å and 2/3 at 4.31 Å", "energy_meV_per_magnetic_atom": 20}]}, "structure": {"cell": {"a": 4.931, "c": 11.923}, "sites": [["Ta", "6c", 0, 0, 0.3758], ["Mn", "9d", 0.5, 0, 0.5], ["Ni", "3a", 0, 0, 0]], "relaxed_in": "r²SCAN", "starting_structure": "a calculated one from the Alexandria database"}, "ground_state": {"method": "r²SCAN", "program": "dft", "energy_above_hull_meV_per_atom": 63}, "notes_on_the_results": {"notes": ["By their coarse meshes of k-points, the list's energies can be several meV off.", "Spins are opposed in 2/3 of the Mn–Mn pairs at 2.47 Å.", "This is the lowest state found from ten collinear starts. The list's distances and energies, per Mn, are from rougher runs with fewer k-points, on the structure relaxed from parallel spins. With the two compared states relaxed and with the full k-points, this state lies 58 meV per Mn below the state whose large Mn spins are parallel. The list leaves out further states, from +20 up.", "By our own fit to the orders' energies, the couplings compete. So a non-collinear order, which this search leaves out, is likely to be lower.", "In its magnetic order, a distortion strains the crystal by up to 1.7%, which is averaged out in the structure that is given."]}}